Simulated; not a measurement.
{"formula": "CrRu2Ir", "space_group": "Pnma", "property": "relaxed structure and formation energy", "method": {"name": "r²SCAN", "program": "dft", "known_error": "On magnetic metals in our tests, it missed measured formation enthalpies by 0.08 eV per atom and volumes by 2% on average. Its competing phases and elements may have used any of our builds. Put on one zero, their energies agreed within 0.13 meV per atom in nine of ten, but about one magnetic run in fifty ended in another state."}, "notes": ["A learned potential took the relaxation's first steps, and DFT finished it. No distortion of lower symmetry was looked for, except any that an order of spins or orbitals brings, so the crystal may be unstable against one.", "The values with spin–orbit coupling rest on a further run, with no atom moved and the spins started along c. All the others leave it out.", "The hull is built from a list of measured and predicted phases of these elements, in the same method. Most of those were relaxed by a learned potential and then loosely by DFT, which in a few left the potential's cell as it was.", "In our tests the cohesive energies of 22 transition metals missed by 0.4 eV per atom on average, and a compound carries its elements' errors in proportion.", "The states at the Fermi level are averaged over about 0.1 eV.", "A label such as Ru1 counts that element's sites, in the structure's order.", "The formation energy is relative to antiferromagnetic bcc Cr, hcp Ru and fcc Ir.", "Our list of phases has no other structure of this formula, so none was compared.", "r²SCAN puts the magnetic metals Cr, Fe and Co too low in energy beside many of their compounds, so one that has been made can seem unstable, most of all where that element is among its competing phases. In our tests, the formation energies of CoSb, Co₂P, Zr₂Co, HfCo₂, FeGe, FeSi and Cr₃Si lay about 0.1 to 0.2 eV per atom above measured ones, but those of Pt's alloys with Cr or Fe (CrPt₃, FePt, FePt₃ and Fe₃Pt) lay about as far below.", "r²SCAN can give a metal moments that are too large, or that the real one lacks, and can choose the wrong order."], "structure": {"cell": {"a": 4.674, "b": 4.275, "c": 10.778}, "sites": [["Cr", "4c", 0.0823, 0.25, 0.1872], ["Ru", "4c", 0.0849, 0.25, 0.9364], ["Ru", "4c", 0.0822, 0.25, 0.688], ["Ir", "4c", 0.0834, 0.25, 0.4354]], "relaxed_in": "r²SCAN", "before_relaxation": {"source": "a calculated one from the Alexandria database", "space_group": "Pnma", "cell": {"a": 4.69, "b": 4.269, "c": 10.814}, "sites": [["Cr", "4c", 0.078, 0.25, 0.1888], ["Ru", "4c", 0.0836, 0.25, 0.9373], ["Ru", "4c", 0.0899, 0.25, 0.6914], ["Ir", "4c", 0.0833, 0.25, 0.4323]]}}, "values": {"formation_energy_eV_per_atom": -0.025, "energy_above_hull_meV_per_atom": 99, "cohesive_energy_eV_per_atom": 5.83, "band_gap_eV": 0.0, "states_at_fermi_level_per_eV_per_atom": 0.73, "unenhanced_sommerfeld_coefficient_mJ_per_K2_per_mol_of_atoms": 1.73, "density_g_per_cm3": 13.77, "volume_Å3_per_atom": 13.46, "magnetic_order": "antiferromagnetic", "kind_of_order_is_decided_in_this_method": true, "net_moment_μB_per_formula_unit": 0.0, "formation_energy_with_spin_orbit_eV_per_atom": -0.029, "band_gap_with_spin_orbit_eV": 0.0, "states_at_fermi_level_with_spin_orbit_per_eV_per_atom": 0.75, "dimensions_of_bonding": 3, "is_polar": false, "nearest_neighbours_Å": {"Ru–Ir": 2.63, "Cr–Ru": 2.64}, "neighbours": {"Cr": "7 Ru (4 at 2.64, 2 at 2.65 and 1 at 2.70 Å), 3 Ir (2 at 2.68 and 1 at 2.69 Å) and 2 Cr at 2.70 Å [anticuboctahedron]", "Ru1": "3 Cr (2 at 2.64 and 1 at 2.70 Å), 4 Ir (2 at 2.64, 1 at 2.71 and 1 at 2.72 Å) and 5 Ru (2 at 2.66, 2 at 2.68 and 1 at 2.71 Å) [anticuboctahedron]", "Ru2": "3 Ir (2 at 2.63 and 1 at 2.72 Å), 4 Cr (2 at 2.64 and 2 at 2.65 Å) and 5 Ru (2 at 2.68, 2 at 2.69 and 1 at 2.71 Å) [anticuboctahedron]", "Ir": "7 Ru at 2.63 to 2.72 Å, 2 Ir at 2.67 Å and 3 Cr (2 at 2.68 and 1 at 2.69 Å) [anticuboctahedron]"}, "lowest_mixture_of_other_formulas": [{"formula": "CrIr", "space_group": "Pmma", "share_of_atoms": 0.5, "formation_energy_eV_per_atom": -0.249, "structure_is_by_analogy": true}, {"formula": "Ru", "share_of_atoms": 0.5}], "energy_above_that_mixture_meV_per_atom": 99}, "run_times": {"relaxation_and_ground_state": ["The learned potential PET-OMat, first guess at the structure, which DFT may not use (16 atoms): 9 s on 4 vCPUs (AMD EPYC).", "r²SCAN single point (16 atoms, 48 k-points, spin-polarised): 97 s on 4 vCPUs (Intel Xeon).", "r²SCAN single point, 2 runs (16 atoms, spin-polarised, light settings): 47 s (192 k-points) and 58 s (210 k-points) on 16 vCPUs (Intel Xeon).", "r²SCAN relaxation, 6 runs: from 25 s (16 atoms, 192 k-points, 6 steps) to 2.2 min (32 atoms, 96 k-points, spin-polarised, 6 steps) on 16 vCPUs (Intel Xeon), summing to 7.3 min.", "r²SCAN single point (16 atoms, 210 k-points, light settings): 42 s on 4 vCPUs (Intel Xeon).", "r²SCAN single point, 19 runs (spin-polarised): from 13 s (16 atoms, 270 k-points, light settings) to 86 s (32 atoms, 216 k-points) on 16 vCPUs (Intel Xeon), summing to 14 min.", "r²SCAN single point with band energies (16 atoms, 432 k-points, bands at 283 k-points, spin-polarised): 90 s on 16 vCPUs (Intel Xeon).", "r²SCAN single point with density of states (16 atoms, 108 k-points, 864-point k-mesh for the density of states, spin-polarised): 59 s on 16 vCPUs (Intel Xeon).", "r²SCAN+SOC single point with density of states (16 atoms, 108 k-points, 864-point k-mesh for the density of states): 3.3 min on 16 vCPUs (Intel Xeon).", "Together these used 7.9 vCPU-hours."]}}